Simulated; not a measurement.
{"formula": "GeS", "space_group": "Pnma", "property": "vacancy", "of": {"defect": "S vacancy", "charge": 0}, "method": {"name": "r²SCAN+rVV10 supercell, relaxed in a fixed cell", "program": "dft", "known_error": "In 25 pure metals the vacancy's energy was 0.3 eV from the measured one on average and up to 1.1 eV off, and five vacancies other than O's in compounds with a gap were 0.2 to 1.1 eV too low; no alloy or metallic compound was checked, and of magnetic compounds only two oxides, whose O vacancies were 0.3 and 0.9 eV too high."}, "notes": ["It is in a supercell of 64 atoms that repeats every 11.4 Å.", "In the compound the chemical potential of S is at most its element's, and wherever it is lower, the vacancy costs less by as much.", "Only the neutral defect was calculated, though in a crystal with a gap a charged one may cost less.", "The remaining notes are on the crystal's structure and ground state.", "The gap in r²SCAN+rVV10 is typically 20 to 30% too narrow, by our tests."], "values": {"formation_energy_with_its_atom_put_in_its_element_eV": 2.48, "the_same_with_no_atom_moved_eV": 2.83, "element_as": "orthorhombic S₈ (space group Fddd)", "change_of_net_moment_muB": 0.0}, "structure": {"cell": {"a": 10.573, "b": 3.605, "c": 4.424}, "sites": [["Ge", "4c", 0.1244, 0.25, 0.1302], ["S", "4c", 0.3476, 0.25, 0.9902]], "relaxed_in": "r²SCAN+rVV10", "starting_structure": "a measured one from the Crystallography Open Database"}, "ground_state": {"method": "r²SCAN+rVV10", "program": "dft", "energy_above_hull_meV_per_atom": 20, "magnetic_order": "none"}, "notes_on_the_results": {"notes": ["Relaxing moves the nearest atoms: 3 Ge by 0.24 to 0.37 Å inwards. The distances that shorten by 0.4 Å or more, to under 3.6 Å, are 1 Ge–Ge from 3.60 to 3.08 Å and 2 Ge–Ge from 3.90 to 3.30 Å.", "The crystal's gap in r²SCAN+rVV10 is 1.29 eV, and the vacancy leaves no level deep in it, and no free electrons or holes. Its filled levels lie in the valence band or near it, so any electrons that it frees lie that low, which doesn't rule out a deep donor.", "A learned potential (PET-OMat) gave DFT its first guess. It also pushed the atoms around this vacancy to look for other minima, and the lowest that it reached in that way led DFT to a higher form. From the undistorted crystal, DFT reached the same energy. Also relaxed: the same site from a pushed guess, 0.38 eV higher (its largest move is S's 2.40 Å and its shortest new contact is Ge–S at 2.51 Å)."]}, "run_times": {"this_property": ["The learned potential PET-OMat, relaxations of a supercell with a vacancy (63 atoms, 1 defect position): 35 s on 16 vCPUs (AMD EPYC).", "r²SCAN+rVV10 relaxation in a fixed cell, 4 runs (9 k-points): from 39 s (63 atoms, 5 steps) to 61 s (63 atoms, 8 steps) on 16 vCPUs (AMD EPYC), summing to 3.2 min.", "r²SCAN+rVV10 single point, 8 runs (63 atoms): from 18 s (9 k-points) to 61 s (9 k-points, spin-polarised) on 16 vCPUs (AMD EPYC), summing to 5.6 min.", "r²SCAN+rVV10 single point, 2 runs (8 atoms): 10 s (72 k-points) and 12 s (128 k-points) on 4 vCPUs (Intel Xeon).", "Together these used 2.5 vCPU-hours.", "Its runs, timed or not, include those on the perfect crystal, but not any shared ones behind its element's energy."]}}